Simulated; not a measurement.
{"formula": "Mg8Ga2Si", "space_group": "C2/m", "property": "plasma frequency and Fermi velocity", "method": {"name": "r²SCAN", "program": "The DFT code and BoltzTraP2 26.3.1", "known_error": "In our tests on 28 metals, its plasma frequencies missed the measured ones by 13% in the median and were mostly too high, most of all in the magnets Fe and FeSn, at 1.7 and 2.6 times the measured."}, "notes": ["BoltzTraP2 interpolated the bands from 684 irreducible k-points. The sums over the Fermi surface are at 300 K, without spin–orbit coupling. The plasma frequency is Drude's, unscreened. All electrons are taken to have one mean free path λ, which isn't calculated. Correlations that make electrons heavier are left out."], "values": {"plasma_frequency_eV": 5.13, "rms_fermi_velocity_1e5_m_per_s": 8.66, "resistivity_times_mean_free_path_1e-16_ohm_m2": 17.1, "lowest_plasma_frequency_eV": 4.76, "highest_plasma_frequency_eV": 5.59, "resistivity_times_mean_free_path_along_best_axis_1e-16_ohm_m2": 14.6, "resistivity_times_mean_free_path_along_worst_axis_1e-16_ohm_m2": 19.1}, "structure": {"cell": {"a": 16.09, "b": 4.52, "c": 6.601, "beta": 111.76}, "sites": [["Mg", "4i", 0.0929, 0, 0.4502], ["Mg", "4i", 0.1659, 0, 0.9476], ["Mg", "4i", 0.2987, 0, 0.7028], ["Mg", "4i", 0.4756, 0, 0.2173], ["Ga", "4i", 0.3238, 0, 0.315], ["Si", "2a", 0, 0, 0]], "relaxed_in": "r²SCAN", "starting_structure": "a calculated one from the Alexandria database"}, "ground_state": {"method": "r²SCAN", "program": "dft", "energy_above_hull_meV_per_atom": 72, "magnetic_order": "none"}, "notes_on_the_results": {"notes": ["The plasma frequency is 5.59 eV at 2° from the normal to the ab plane, 5.01 at 2° from a and 4.76 along b, with a root mean square of 5.13. On their own k-mesh, these sums have 0.27 states per eV and atom at the Fermi level.", "The resistivity times λ is 14.6 × 10⁻¹⁶ Ω m² at 7° from the normal to the ab plane, 18.5 at 7° from a and 19.1 along b, with a harmonic mean of 17.1."]}, "run_times": {"this_property": ["r²SCAN single point with band energies, 5 runs (11 atoms, 243 k-points): from 9 s (bands at 94 k-points) to 18 s (bands at 684 k-points) on 16 vCPUs (AMD EPYC), summing to 66 s.", "BoltzTraP2, band interpolation and Boltzmann transport, 3 runs (11 atoms, 7 bands): from 10 s (94 irreducible k-points) to 14 s (684 irreducible k-points) on 4 vCPUs (AMD EPYC), summing to 37 s.", "Together these used 20 vCPU-minutes."]}}